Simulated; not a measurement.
{"formula": "Cu4O(PO4)2", "space_group": "Pnma", "property": "Bader charges", "method": {"name": "r²SCAN+U (U = 3 eV on Cu), with Bader's analysis of the density", "program": "our DFT code", "known_error": "In our tests on over 100 crystals, our DFT code's and VASP's mean charges of an element differed by 0.01 e in the median, and by about 0.3 e at most, in perchlorates, where our DFT code's match a calculation with all the electrons."}, "notes": ["Sites are numbered by element in the order of the structure's list, and are given only where an element's atoms differ by 0.05 e or more.", "A Bader charge is not an oxidation state: in a salt it's usually smaller, and in an alloy it also counts how the atoms share the space.", "Our own script averages the atoms' charges, and gives any maximum of the density on a bond between two like atoms of a non-metal or metalloid to those atoms.", "The remaining notes are on the crystal's structure and ground state.", "In our tests on ten oxides and oxychlorides of divalent Cu, the gap in r²SCAN with a U missed measured ones by 0.4 eV on average, and was from 1.0 too narrow to 0.4 too wide.", "r²SCAN+U can choose the wrong magnetic order, or give one to a crystal that really has none."], "caution": "The crystal's structure or ground state is in some doubt; see the notes after the results.", "structure": {"cell": {"a": 8.101, "b": 6.241, "c": 13.505}, "sites": [["Cu", "4c", 0.0698, 0.25, 0.0847], ["Cu", "4c", 0.3574, 0.25, 0.9435], ["Cu", "8d", 0.1451, 0.0055, 0.6562], ["P", "4c", 0.1566, 0.25, 0.4192], ["P", "4c", 0.4976, 0.25, 0.658], ["O", "4c", 0.092, 0.25, 0.5282], ["O", "4c", 0.0978, 0.25, 0.7433], ["O", "4c", 0.1206, 0.25, 0.9286], ["O", "4c", 0.3015, 0.25, 0.0882], ["O", "4c", 0.3413, 0.25, 0.4201], ["O", "8d", 0.0926, 0.0454, 0.366], ["O", "8d", 0.1104, 0.548, 0.153]], "relaxed_in": "r²SCAN+U (U = 3 eV on Cu)", "starting_structure": "a calculated one from the Materials Project"}, "values": {"mean_charges_e": {"Cu": 1.29, "P": 3.88, "O": -1.44}, "charges_of_unlike_sites_e": {"Cu1": 1.33, "Cu2": 1.29, "Cu3": 1.27, "O1": -1.48, "O2": -1.46, "O3": -1.48, "O4": -1.12, "O5": -1.52, "O6": -1.46, "O7": -1.48}, "mean_basin_volumes_Å3": {"Cu": 10.7, "P": 2.8, "O": 13.6}}, "ground_state": {"method": "r²SCAN+U", "program": "our DFT code", "energy_above_hull_meV_per_atom": 3, "magnetic_order": "ferrimagnetic", "kind_of_order_is_decided_in_this_method": false}, "notes_on_the_results": {"notes": ["The remaining notes are on the crystal's structure and ground state.", "The magnetic order is undecided, since the lowest states are too close to rank with confidence.", "The gap depends on the order: in r²SCAN+U and on the same k-points, another state, with opposed spins and no net moment, has a gap that is 0.07 eV wider.", "In its magnetic order, a distortion shifts atoms by up to 0.02 Å, which is averaged out in the structure that is given."]}, "run_times": {"this_property": ["Our DFT code, r²SCAN+U single point with Bader charges (60 atoms, 64 k-points, spin-polarised): 6.9 min on 16 vCPUs (AMD EPYC)."]}}